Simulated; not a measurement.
{"formula": "Mn2Fe5AlB2", "space_group": "P4/mbm", "property": "plasma frequency and Fermi velocity", "method": {"name": "r²SCAN", "program": "The DFT code and BoltzTraP2 26.3.1", "known_error": "In our tests on 28 metals, its plasma frequencies missed the measured ones by 13% in the median and were mostly too high, most of all in the magnets Fe and FeSn, at 1.7 and 2.6 times the measured."}, "notes": ["BoltzTraP2 interpolated the bands from 1656 irreducible k-points. The sums over the Fermi surface are at 300 K, without spin–orbit coupling. The plasma frequency is Drude's, unscreened. All electrons are taken to have one mean free path λ, which isn't calculated. Correlations that make electrons heavier are left out.", "These are the figures of the magnetic order that is given, and can change much with that order.", "The remaining notes are on the crystal's structure and ground state.", "r²SCAN puts the magnetic metals Cr, Fe and Co too low in energy beside many of their compounds, so one that has been made can seem unstable, most of all where that element is among its competing phases.", "r²SCAN can give a metal moments that are too large, or that the real one lacks, and can choose the wrong order."], "values": {"plasma_frequency_eV": 1.66, "rms_fermi_velocity_1e5_m_per_s": 2.5, "resistivity_times_mean_free_path_1e-16_ohm_m2": 47.0, "lowest_plasma_frequency_eV": 1.26, "highest_plasma_frequency_eV": 1.82, "resistivity_times_mean_free_path_along_best_axis_1e-16_ohm_m2": 41.5, "resistivity_times_mean_free_path_along_worst_axis_1e-16_ohm_m2": 63.9, "spin_polarisation_of_current_percent": 100}, "structure": {"cell": {"a": 8.582, "c": 2.829}, "sites": [["Mn", "4g", 0.1756, 0.6756, 0], ["Fe", "2c", 0, 0.5, 0.5], ["Fe", "8j", 0.0685, 0.218, 0.5], ["Al", "2a", 0, 0, 0], ["B", "4g", 0.3766, 0.8766, 0]], "relaxed_in": "r²SCAN", "starting_structure": "a calculated one from the Alexandria database"}, "ground_state": {"method": "r²SCAN", "program": "dft", "energy_above_hull_meV_per_atom": 152, "magnetic_order": "ferrimagnetic"}, "notes_on_the_results": {"notes": ["The plasma frequency is 1.82 eV in the ab plane and 1.26 along c, with a root mean square of 1.66.", "The resistivity times λ is 41.5 × 10⁻¹⁶ Ω m² in the ab plane and 63.9 along c, with a harmonic mean of 47.0.", "The mean plasma frequency is 1.65 eV for the majority spin and 0.04 eV for the minority spin, which add in squares. In these sums the two spins have 0.17 and 0.00 states per eV and atom. With one relaxation time, the current's spin polarisation is 100%, in favour of the majority spin."]}, "run_times": {"this_property": ["r²SCAN single point with band energies, 14 runs (20 atoms, 384 k-points, spin-polarised): from 29 s (bands at 120 k-points) to 2.4 min (bands at 331 k-points) on 16 vCPUs, summing to 16 min.", "BoltzTraP2, band interpolation and Boltzmann transport, 5 runs (20 atoms): from 6 s (20 bands, 54 irreducible k-points) to 27 s (21 bands, 1,656 irreducible k-points) on 4 vCPUs (Intel Xeon), summing to 57 s.", "Together these used 4.3 vCPU-hours."]}}